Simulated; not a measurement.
{"title": "Co-reactant's ligand exchange, on α-cristobalite SiO₂(101) with 4.9 single silanols per nm²: first HfCp(NMe₂)₃ binds at O–H and loses NMe₂ as HNMe₂; and in this step HCOOH replaces the grafted group's NMe₂ with O₂CH, releasing HNMe₂", "sort": "co-reactant's ligand exchange", "process": "Steps of this sort occur in a co-reactant's half-cycle of atomic layer deposition. These molecules and this surface are one of many combinations that were calculated for comparison, and need not be a working process.", "equation": "O–Hf(C₅H₅)(NMe₂)₂* + HCOOH → O–Hf(C₅H₅)(NMe₂)(O₂CH)* + HNMe₂", "notation": "A star marks what is bound to the surface. The atoms before a grafted atom count the surface's hydrogens that its ligands have taken, and it may be bonded to more. Cp is cyclopentadienyl and NMe₂ is dimethylamido.", "surface": "α-cristobalite SiO₂(101) with 4.9 single silanols per nm², carrying the product of O–H* + HfCp(NMe₂)₃ → O–Hf(C₅H₅)(NMe₂)₂* + HNMe₂. Its Hf atom is bonded to one O of the face's own", "molecules": ["HfCp(NMe₂)₃, (cyclopentadienyl)tris(dimethylamido)hafnium", "HCOOH, formic acid", "HNMe₂, dimethylamine"], "series": [{"series": "on α-cristobalite SiO₂(101) with 4.9 single silanols per nm²: first M(C₅H₅)(NMe₂)₃ binds at O–H and loses NMe₂ as HNMe₂; and in this step HCOOH replaces the grafted group's NMe₂ with O₂CH, releasing HNMe₂", "what_changes": "the central atom M", "here": "Hf"}, {"series": "on α-cristobalite SiO₂(101) with 4.9 single silanols per nm²: first a precursor of Hf binds at O–H and loses NMe₂ as HNMe₂; and in this step HCOOH replaces the grafted group's NMe₂ with O₂CH, releasing HNMe₂", "what_changes": "the rest of the precursor", "here": "HfCp(NMe₂)₃"}, {"series": "on α-cristobalite SiO₂(101) with 4.9 single silanols per nm²: first HfCp(NMe₂)₃ binds at O–H and loses NMe₂ as HNMe₂; and in this step HY replaces the grafted group's NMe₂ with Y, releasing HNMe₂", "what_changes": "the molecule HY", "here": "HCOOH"}], "method": {"slab": "The slab was cut from the bulk crystal, with two sheets of tetrahedra. Its lowest layers are held at the bulk's places, and their cut bonds are capped with H. Its top was annealed with the learned potential PET-MAD-S 1.6, and r²SCAN+rVV10 then chose among several forms. The cell has r²SCAN+rVV10's own lattice constants. For this record DFT relaxed all but the 40 held atoms of the slab's 140 (HfSi₃₂C₉H₃₂N₂O₆₄), in a periodic cell of 12.86 by 12.86 Å at 99° (1.63 nm²) that is 27.5 Å high.", "dft": "Plane-wave PAW DFT in our DFT code, with a cutoff of 540 eV (around which the plane waves fade out), the Γ point alone, Gaussian smearing of 0.01 eV and a dipole correction. Each gas is one molecule in a box, at the same cutoff. Structures were converged on r²SCAN+rVV10's own forces, to 0.03 eV/Å unless a doubt says otherwise, by our optimiser, in which a learned potential only chooses the next point. Each energy is then a single point with a search for lower electronic states, magnetic ones included. The values in HSE06-D3(BJ), rev-vdW-DF2, RPBE and ωB97M-V are such single points on r²SCAN+rVV10's structures, and not those methods' own minima or saddles. RPBE has no dispersion term, so can put a state that dispersion binds, as it does a large adsorbed molecule, far too high.", "search": "Paths were searched with the potential PET-MAD (PET-MAD-S 1.6, learned from r²SCAN without spin), with D3(BJ) added. From 4 choices of reacting atoms it relaxed 204 poses with the bonds half made, tried to climb from 16 of them to saddles, and drove the bonds from 20 other starts, and found 35 paths, repeats included. The choices were of these sorts: at the grafted Hf, with the molecule's hydrogen going straight to the NMe₂; at the grafted Hf, with the acid's other oxygen binding. A second learned potential made 135 further searches for saddles and relaxed 200 poses of the adsorbed gas. 4 of the lowest paths were then tried in DFT. The record gives one that runs downhill from the gas if there is one, and otherwise the lowest, preferring those without side reactions. Each saddle has a negative curvature in DFT, and was followed down on both sides. A lower path, or another reaction altogether, may exist. Any barrier between the gas and the path's start wasn't searched for in DFT.", "zero_point_terms": "They are harmonic, from the vibrations of 15 atoms at and around the reacting bonds, with all the others held. Each is for r²SCAN+rVV10's own states, and needn't suit a method whose value is between others.", "warnings": "The optimiser's points go through the program's interface for dynamics, which can warn of a trajectory's energy whenever the search jumps to an unrelated structure. A real change of electronic state at a given structure shows against its single point, and is then listed as a doubt."}, "known_errors": ["This sort of step missed our check against measurements. Against 4 measured apparent activation energies, of silanes with silica's OH and of water with Al–CH₃, with zero-point terms added, r²SCAN+rVV10 was off by 0.27 eV on average (31% of their mean size), and too low in 2. On the same structures the error was 0.26 eV (30%) in HSE06-D3(BJ), 0.28 eV (33%) in rev-vdW-DF2, 0.48 eV (56%) in RPBE. Of 5 differences over 0.3 eV between those cases, r²SCAN+rVV10 had the right sign in 3, and was off by 0.45 eV (55%) on average. One reference was measured in supercritical CO₂, and one is our slope through two measured rates. No barrier of a metal precursor, or on a nitride, was checked. As a rough test of energies, one molecule's ligand exchanges in r²SCAN+rVV10 released this share of a whole cycle's measured heat, which includes the film's condensation: 72% for Al₂O₃.", "In 97 random steps of this kind, searched with one potential, a second search with twice the tries found a path more than 0.1 eV lower, or one with no barrier, in 16, where barriers averaged 0.9 eV. Three slower ones hadn't ended, and neither search can find a mechanism that wasn't among its routes.", "On our structures, mostly of non-metals, VASP's single points repeated 133 of r²SCAN+rVV10's barriers to 0.008 eV on average (1% of their mean size), and 159 reaction energies to 0.012 eV (1%). A finer k-mesh moved such values by under 0.01 eV on average (under 1%), and by 0.17 eV at most.", "Energies are electronic ones, extrapolated to no smearing, with no zero-point, thermal or entropy terms and no spin–orbit coupling. They hold for this slab and coverage, and the slab's size wasn't varied for this case."], "reacting_bonds": {"site_and_mechanism": "at the grafted Hf, with the acid's other oxygen binding", "bonds_to_form": ["H144–N133", "Hf112–O143"], "bonds_to_break": ["O141–H144"], "bonds_free_to_break_or_stay": ["Hf112–N133"]}, "outcome": "One saddle was found on the path. The path's largest rise is from the path's end to the products apart.", "values": [{"quantity": "barrier", "definition": "The energy of the saddle less that of the path's start.", "eV": null}, {"quantity": "saddle's energy from the gas", "definition": "The energy of the saddle less that of the reactants apart. It's negative where the saddle lies below the gas's level.", "eV": {"r²SCAN+rVV10": -0.39, "HSE06-D3(BJ)": -0.31, "rev-vdW-DF2": -0.29, "RPBE": 0.31, "ωB97M-V": -0.34}, "agreement": "The slab's 4 methods with dispersion agree on the sign, and span 0.10 eV, or 26% of r²SCAN+rVV10's value. RPBE, without dispersion, has the opposite sign to r²SCAN+rVV10.", "zero_point_term_to_add_eV": {"r²SCAN+rVV10": 0.01}}, {"quantity": "reverse barrier", "definition": "The energy of the saddle less that of the path's end.", "eV": {"r²SCAN+rVV10": 1.04, "HSE06-D3(BJ)": 0.99, "rev-vdW-DF2": 0.95, "RPBE": 0.62, "ωB97M-V": 1.12}, "agreement": "The slab's 4 methods with dispersion span 0.17 eV, or 16% of r²SCAN+rVV10's value.", "zero_point_term_to_add_eV": {"r²SCAN+rVV10": -0.11}}, {"quantity": "largest rise", "definition": "Each method's own largest rise from one state to a later one, between the reactants and the products, among the states that it calculated. In r²SCAN+rVV10 it's from the path's end to the products apart.", "eV": null}, {"quantity": "adsorption energy", "definition": "The energy of the path's start less that of the reactants apart. It's negative where the gas binds, before it reacts. Only places near the reacting sites were searched.", "eV": null}, {"quantity": "reaction energy", "definition": "The energy of the products apart less that of the reactants apart. It's negative where the step releases energy. The surface after was relaxed from this path's end, and may not be in its lowest form.", "eV": {"r²SCAN+rVV10": -0.78, "HSE06-D3(BJ)": -0.84, "rev-vdW-DF2": -0.75, "RPBE": -1.04, "ωB97M-V": -0.8}, "agreement": "The slab's 4 methods with dispersion agree on the sign, and span 0.09 eV, or 12% of r²SCAN+rVV10's value. RPBE, without dispersion, has the same sign as r²SCAN+rVV10.", "zero_point_term_to_add_eV": {"r²SCAN+rVV10": 0.0}}, {"quantity": "reaction energy to the lowest product found", "definition": "The same equation's energy, to the lowest product of a separate search over sites and conformers, which a learned potential proposed and DFT relaxed. No path to that product was calculated. This case's series take this value. Its route or site, before it relaxed: at the grafted Hf, with the acid's other oxygen binding. In it O141 is bonded to C142 and Hf112; O143 is bonded to C142 and Hf112. It's the lower of the two in r²SCAN+rVV10, but in RPBE the product of the plain reaction energy lies lower.", "eV": {"r²SCAN+rVV10": -0.96, "HSE06-D3(BJ)": -0.88, "rev-vdW-DF2": -0.84, "RPBE": -0.93, "ωB97M-V": -1.01}, "agreement": "The slab's 4 methods with dispersion agree on the sign, and span 0.17 eV, or 18% of r²SCAN+rVV10's value. RPBE, without dispersion, has the same sign as r²SCAN+rVV10."}, {"quantity": "reaction energy before anything leaves", "definition": "The energy of the path's end less that of the reactants apart.", "eV": {"r²SCAN+rVV10": -1.43, "HSE06-D3(BJ)": -1.3, "rev-vdW-DF2": -1.24, "RPBE": -0.31, "ωB97M-V": -1.46}, "agreement": "The slab's 4 methods with dispersion agree on the sign, and span 0.22 eV, or 15% of r²SCAN+rVV10's value. RPBE, without dispersion, has the same sign as r²SCAN+rVV10.", "zero_point_term_to_add_eV": {"r²SCAN+rVV10": 0.12}}, {"quantity": "desorption energy of what leaves", "definition": "The energy of the products apart less that of the path's end. It includes the surface's relaxation afterwards, and no barrier to it was searched for.", "eV": {"r²SCAN+rVV10": 0.65, "HSE06-D3(BJ)": 0.46, "rev-vdW-DF2": 0.49, "RPBE": -0.73, "ωB97M-V": 0.66}, "agreement": "The slab's 4 methods with dispersion agree on the sign, and span 0.20 eV, or 31% of r²SCAN+rVV10's value. RPBE, without dispersion, has the opposite sign to r²SCAN+rVV10.", "zero_point_term_to_add_eV": {"r²SCAN+rVV10": -0.11}}], "rate_constants": {"about": "log₁₀ of rates in s⁻¹ over one saddle at one site, by harmonic transition-state theory. Each takes its method's energies, and r²SCAN+rVV10's quantum vibrations of the atoms that the zero-point terms cover, with those under 50 cm⁻¹ raised to that. The spread is that of the methods with dispersion. It isn't the whole error, since tunnelling, other paths, anharmonic motion and the other atoms' entropy are left out. None is given where a barrier is too low for the theory, or from a molecule that the method binds by under 3kT. They haven't been checked against measurements, and aren't rates of growth or etching.", "tables": [{"of": "From the gas over the saddle. It's for a free site and an ideal gas at 1 Torr, and holds while adsorbed molecules mostly desorb again. None is given where they would mostly fill the site.", "rates": [{"celsius": 100, "log10_per_second": {"r²SCAN+rVV10": null, "HSE06-D3(BJ)": 4.8, "rev-vdW-DF2": 4.5, "RPBE": -3.6, "ωB97M-V": null}}, {"celsius": 200, "log10_per_second": {"r²SCAN+rVV10": 4.9, "HSE06-D3(BJ)": 4.0, "rev-vdW-DF2": 3.7, "RPBE": -2.6, "ωB97M-V": 4.3}, "spread_in_decades": 1.2}, {"celsius": 300, "log10_per_second": {"r²SCAN+rVV10": 4.2, "HSE06-D3(BJ)": 3.5, "rev-vdW-DF2": 3.3, "RPBE": -2.0, "ωB97M-V": 3.7}, "spread_in_decades": 0.9}, {"celsius": 400, "log10_per_second": {"r²SCAN+rVV10": 3.8, "HSE06-D3(BJ)": 3.1, "rev-vdW-DF2": 3.0, "RPBE": -1.5, "ωB97M-V": 3.4}, "spread_in_decades": 0.8}]}, {"of": "Backwards from the path's end over the saddle. The molecule can desorb instead, so this doesn't rank gases by how readily they react.", "rates": [{"celsius": 100, "log10_per_second": {"r²SCAN+rVV10": 0.4, "HSE06-D3(BJ)": 1.1, "rev-vdW-DF2": 1.6, "RPBE": null, "ωB97M-V": -0.7}, "spread_in_decades": 2.3}, {"celsius": 200, "log10_per_second": {"r²SCAN+rVV10": 3.1, "HSE06-D3(BJ)": 3.7, "rev-vdW-DF2": 4.0, "RPBE": null, "ωB97M-V": 2.2}, "spread_in_decades": 1.8}, {"celsius": 300, "log10_per_second": {"r²SCAN+rVV10": 4.9, "HSE06-D3(BJ)": 5.3, "rev-vdW-DF2": 5.6, "RPBE": null, "ωB97M-V": 4.1}, "spread_in_decades": 1.5}, {"celsius": 400, "log10_per_second": {"r²SCAN+rVV10": 6.2, "HSE06-D3(BJ)": 6.5, "rev-vdW-DF2": 6.8, "RPBE": null, "ωB97M-V": 5.5}, "spread_in_decades": 1.3}]}]}, "states": {"about": "All of these are r²SCAN+rVV10's, unless a key names another method. An atom's number is its place in the cell, and a bonded neighbour is any atom within about 1.3 times the sum of the covalent radii, which at a saddle can be a mere contact. Energies count from the surface before the step, with any arriving gas far away. An imaginary wavenumber is from DFT's curvature along a direction that the optimiser's model gave, so its size is a lower limit. Stiff vibrations are the harmonic ones above 1300 cm⁻¹, of the atoms around the reacting bonds alone. A slab's gap and edges are those of the whole thin slab at its k-points, surface states and underside included, so they aren't the material's own. Where a molecule has no bound empty level, its LUMO is a state of its box. The dipole is the whole cell's, and is positive where its positive end is on top.", "in_order": [{"state": "the surface before the step", "is": "a minimum", "lengths_Å": {"Hf112–N133": 2.01}, "bonded_neighbours_Å": {"Hf112": "O98 1.98, N133 2.01, N124 2.10, C114 2.48, C113 2.48, C117 2.50, C115 2.51, C116 2.52, C134 2.80", "N133": "C132 1.44, C134 1.46, Hf112 2.01"}, "bader_charges_e": {"Hf112": 2.42, "N133": -1.25}, "gap_eV": {"r²SCAN+rVV10": 4.27, "HSE06-D3(BJ)": 5.05}, "band_edges_from_the_vacuum_eV": {"r²SCAN+rVV10": {"highest_filled": -5.33, "lowest_empty": -1.06}, "HSE06-D3(BJ)": {"highest_filled": -5.92, "lowest_empty": -0.87}}, "dipole_e_Å": 0.47}, {"state": "the arriving gas", "is": "a molecule of CH₂O₂", "lengths_Å": {"O141–H144": 0.97}, "stiff_vibrations_per_cm": [1303, 1405, 1809, 3031, 3708], "bonded_neighbours_Å": {"O141": "H144 0.97, C142 1.34", "O143": "C142 1.20", "H144": "O141 0.97"}, "bader_charges_e": {"O141": -1.15, "O143": -1.21, "H144": 0.59}, "homo_lumo_gap_eV": {"r²SCAN+rVV10": 6.06, "HSE06-D3(BJ)": 7.47}}, {"state": "the path's start", "is": "a minimum", "energy_eV": -0.45, "lengths_Å": {"H144–N133": 1.79, "Hf112–O143": 4.04, "O141–H144": 1.01, "Hf112–N133": 2.05}, "bonded_neighbours_Å": {"Hf112": "O98 1.97, N133 2.05, N124 2.09, C114 2.47, C113 2.48, C115 2.49, C117 2.51, C116 2.51, C134 2.82", "N133": "C132 1.46, C134 1.47, Hf112 2.05", "O141": "H144 1.01, C142 1.32", "O143": "C142 1.21", "H144": "O141 1.01"}, "bader_charges_e": {"Hf112": 2.43, "N133": -1.26, "O141": -1.21, "O143": -1.24, "H144": 0.6, "sum over the atoms from the gas": -0.07}, "gap_eV": {"r²SCAN+rVV10": 4.4, "HSE06-D3(BJ)": 5.28}, "dipole_e_Å": 0.13}, {"state": "the saddle", "is": "a saddle", "energy_eV": -0.39, "lengths_Å": {"H144–N133": 1.57, "Hf112–O143": 3.27, "O141–H144": 1.05, "Hf112–N133": 2.08}, "angles_deg": {"O141–H144–N133": 172, "Hf112–N133–H144": 109, "N133–Hf112–O143": 72}, "imaginary_wavenumber_per_cm": 47, "bonded_neighbours_Å": {"Hf112": "O98 1.98, N133 2.08, N124 2.09, C114 2.47, C113 2.49, C115 2.50, C116 2.52, C117 2.53, C134 2.83", "N133": "C132 1.46, C134 1.47, Hf112 2.08", "O141": "H144 1.05, C142 1.31", "O143": "C142 1.22", "H144": "O141 1.05"}, "bader_charges_e": {"Hf112": 2.45, "N133": -1.25, "O141": -1.22, "O143": -1.25, "H144": 0.6}, "gap_eV": {"r²SCAN+rVV10": 4.31, "HSE06-D3(BJ)": 5.17}, "dipole_e_Å": 0.17}, {"state": "the path's end", "is": "a minimum", "energy_eV": -1.43, "lengths_Å": {"H144–N133": 1.03, "Hf112–O143": 2.11, "O141–H144": 1.82, "Hf112–N133": 2.32}, "bonded_neighbours_Å": {"Hf112": "O98 2.01, O143 2.11, N124 2.15, N133 2.32, C114 2.46, C113 2.48, C115 2.51, C117 2.53, C116 2.54", "N133": "H144 1.03, C132 1.47, C134 1.48, Hf112 2.32", "O141": "C142 1.22", "O143": "C142 1.29, Hf112 2.11", "H144": "N133 1.03"}, "bader_charges_e": {"Hf112": 2.51, "N133": -1.16, "O141": -1.24, "O143": -1.29, "H144": 0.46}, "gap_eV": {"r²SCAN+rVV10": 4.05, "HSE06-D3(BJ)": 5.06}, "dipole_e_Å": 0.14}, {"state": "the surface after the step", "is": "a minimum", "lengths_Å": {"Hf112–O143": 2.0}, "stiff_vibrations_per_cm": [1404, 1700, 2998], "bonded_neighbours_Å": {"Hf112": "O98 1.93, O143 2.00, N124 2.06, C114 2.47, C115 2.49, C113 2.49, C116 2.50, C117 2.50", "O141": "C142 1.21", "O143": "C142 1.31, Hf112 2.00"}, "bader_charges_e": {"Hf112": 2.49, "O141": -1.23, "O143": -1.28}, "gap_eV": {"r²SCAN+rVV10": 3.97, "HSE06-D3(BJ)": 4.99}, "band_edges_from_the_vacuum_eV": {"r²SCAN+rVV10": {"highest_filled": -5.79, "lowest_empty": -1.83}, "HSE06-D3(BJ)": {"highest_filled": -6.38, "lowest_empty": -1.4}}, "dipole_e_Å": 0.58}, {"state": "the leaving gas", "is": "a molecule of C₂H₇N", "lengths_Å": {"H144–N133": 1.01}, "bonded_neighbours_Å": {"N133": "H144 1.01, C132 1.45, C134 1.45", "H144": "N133 1.01"}, "bader_charges_e": {"N133": -1.03, "H144": 0.34}, "homo_lumo_gap_eV": {"r²SCAN+rVV10": 5.15, "HSE06-D3(BJ)": 5.61}}]}, "structures": {"about": "Positions in Å of the reacting groups and the atoms that hold them, with the vacuum along +z. The slab is periodic in its plane, so two bonded atoms may be printed a cell apart. The minima and saddles are r²SCAN+rVV10's.", "the path's start": "Hf112 1.23 11.32 15.89; C132 -1.65 10.00 16.69; N133 -0.75 11.11 16.38; C134 -1.45 12.13 15.60; H135 -2.00 9.51 15.77; H136 -1.15 9.26 17.30; H137 -2.54 10.35 17.23; H138 -0.74 12.84 15.15; H139 -2.14 12.72 16.21; H140 -2.03 11.69 14.78; O141 -1.45 12.22 18.80; C142 -0.61 12.35 19.82; O143 0.56 12.07 19.80; H144 -0.97 11.84 18.00; H145 -1.13 12.77 20.69", "the saddle": "Hf112 1.20 11.30 15.93; C132 -1.59 9.67 16.11; N133 -0.82 10.91 16.25; C134 -1.52 12.04 15.64; H135 -1.64 9.35 15.06; H136 -1.14 8.88 16.70; H137 -2.62 9.82 16.46; H138 -0.83 12.89 15.50; H139 -2.33 12.41 16.28; H140 -1.92 11.79 14.66; O141 -1.50 11.19 18.76; C142 -0.55 11.73 19.47; O143 0.53 12.08 19.03; H144 -1.15 11.10 17.77; H145 -0.83 11.85 20.53", "the path's end": "Hf112 1.20 11.34 16.07; C132 -1.17 9.10 15.30; N133 -0.91 10.38 15.98; C134 -1.80 11.45 15.50; H135 -0.77 9.11 14.29; H136 -0.70 8.29 15.86; H137 -2.24 8.91 15.25; H138 -1.71 12.32 16.16; H139 -2.84 11.13 15.48; H140 -1.51 11.76 14.50; O141 -1.24 10.62 18.76; C142 -0.59 11.66 18.74; O143 0.18 12.05 17.77; H144 -1.13 10.24 16.98; H145 -0.63 12.36 19.59"}, "run_times": ["search for the lowest product with the learned potential PET-MAD and D3(BJ), 2 runs (145 to 150 atoms): 647 to 1,185 s each on 16 vCPUs (AMD EPYC, Intel Xeon).", "first guesses at the step's saddles with the learned potential PET-MAD and D3(BJ), 2 runs (145 to 150 atoms): 430 to 598 s each on 16 vCPUs (AMD EPYC, Intel Xeon).", "relaxations with a learned potential, and not DFT, 3 runs (135 to 145 atoms): 31 to 47 s each on one shared H100.", "checks of the proposed structures with the learned potential PET-MAD and D3(BJ), 3 runs (145 to 150 atoms): 74 to 492 s each on 8 vCPUs (AMD EPYC).", "r²SCAN+rVV10 relaxation in our DFT code, with the learned potential PET-MAD choosing the steps, 16 runs (112 to 145 atoms): 32 to 225 s each on 16 vCPUs (AMD EPYC, AMD EPYC 9755, Intel Xeon, Intel Xeon 6975P-C).", "r²SCAN+rVV10 single point in our DFT code, with a search for lower electronic states, 19 runs (112 to 145 atoms): 43 to 389 s each on 16 vCPUs (AMD EPYC, Intel Xeon).", "r²SCAN+rVV10 relaxation of a molecule in our DFT code, with the learned potential PET-MAD choosing the steps (38 atoms): 103 s on 16 vCPUs (AMD EPYC).", "r²SCAN+rVV10 single point of a molecule in our DFT code, with a search for lower electronic states (38 atoms): 48 s on 16 vCPUs (AMD EPYC).", "search for the step's paths with the learned potential PET-MAD and D3(BJ) (145 atoms): 2,986 s on 16 vCPUs (AMD EPYC).", "searches for saddles and their ends with a learned potential, and not DFT, 3 runs (145 atoms): 8 to 240 s each on one shared H100.", "turning groups about their bonds, with no energies: 3 s on 4 vCPUs (AMD EPYC).", "r²SCAN+rVV10 relaxation of a molecule in our DFT code, with the learned potential PET-MAD choosing the steps, 3 runs (5 to 10 atoms): 24 to 46 s each on 8 vCPUs (AMD EPYC, AMD EPYC 9755, Intel Xeon).", "r²SCAN+rVV10 single point of a molecule in our DFT code, with a search for lower electronic states, 3 runs (5 to 10 atoms): 16 to 39 s each on 8 vCPUs (AMD EPYC, AMD EPYC 9755, Intel Xeon).", "r²SCAN+rVV10 search for saddles and their ends in our DFT code, with the learned potential PET-MAD choosing the steps (145 atoms): 1,204 s on 16 vCPUs (AMD EPYC).", "rev-vdW-DF2 single point in our DFT code, with a search for lower electronic states, 2 runs (135 to 140 atoms): 69 to 84 s each on 16 vCPUs (AMD EPYC).", "RPBE single point in our DFT code, with a search for lower electronic states, 2 runs (135 to 140 atoms): 44 to 129 s each on 16 vCPUs (AMD EPYC, Intel Xeon).", "HSE06-D3(BJ) single point in our DFT code, with a search for lower electronic states (135 atoms): 331 s on 16 vCPUs (Intel Xeon).", "ωB97M-V single point in our DFT code, with a search for lower electronic states (135 atoms): 1,161 s on 16 vCPUs (Intel Xeon).", "rev-vdW-DF2 single point of a molecule in our DFT code, with a search for lower electronic states, 2 runs (5 to 10 atoms): 10 to 48 s each on 8 vCPUs (AMD EPYC, Intel Xeon).", "RPBE single point of a molecule in our DFT code, with a search for lower electronic states, 2 runs (5 to 10 atoms): 7 to 83 s each on 8 vCPUs (AMD EPYC, Intel Xeon).", "HSE06-D3(BJ) single point of a molecule in our DFT code, with a search for lower electronic states, 2 runs (5 to 10 atoms): 16 to 61 s each on 8 vCPUs (AMD EPYC, Intel Xeon).", "ωB97M-V single point of a molecule in our DFT code, with a search for lower electronic states, 2 runs (5 to 10 atoms): 42 to 166 s each on 8 vCPUs (AMD EPYC, Intel Xeon).", "HSE06-D3(BJ) single point in our DFT code, with a search for lower electronic states (140 atoms): 14 s on one H200.", "ωB97M-V single point in our DFT code, with a search for lower electronic states (140 atoms): 30 s on one H200.", "rev-vdW-DF2 single points on 4 structures in our DFT code, with a search for lower electronic states (145 atoms): 215 s on 16 vCPUs (AMD EPYC).", "RPBE single points on 4 structures in our DFT code, with a search for lower electronic states (145 atoms): 233 s on 16 vCPUs (AMD EPYC).", "HSE06-D3(BJ) single points on 4 structures in our DFT code, with a search for lower electronic states (145 atoms): 1,044 s on 16 vCPUs (AMD EPYC).", "a run of our DFT code that needed more memory (135 atoms): 574 s on 16 vCPUs (Intel Xeon).", "ωB97M-V single points on 4 structures in our DFT code, with a search for lower electronic states (145 atoms): 3,177 s on 32 vCPUs (AMD EPYC 9755).", "r²SCAN+rVV10 force constants by finite differences in our DFT code, 5 runs (135 to 145 atoms): 321 to 963 s each on 16 vCPUs (AMD EPYC).", "r²SCAN+rVV10 force constants by finite differences in our DFT code, 2 runs (5 to 10 atoms): 65 to 565 s each on 8 vCPUs (AMD EPYC, Intel Xeon)."]}